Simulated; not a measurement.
{"formula": "NaZnVO4", "space_group": "I-4", "property": "effective masses", "method": {"name": "r²SCAN without spin–orbit coupling or phonons, as the bare bands' conductivity masses, averaged over each edge's carriers at 300 K", "program": "The DFT code and BoltzTraP2 26.3.1", "known_error": "We have no test on bands as narrow as its holes', whose masses depend strongly on the functional, and whose real carriers often hop as small polarons, while in our tests the electrons' masses of 12 semiconductors were 8% off HSE06's."}, "notes": ["A carrier's mass is the harmonic mean over directions.", "The distance to the next band is the least at one k-point, among the states within 0.1 eV of the edge.", "Coordinates of k are in the reciprocal axes of the conventional cell.", "The remaining notes are on the crystal's structure and ground state.", "In a chromate or an alkali metal's vanadate, the gap in r²SCAN can be too wide, as four were by 15 to 23% in our tests."], "caution": "The crystal's structure or ground state is in some doubt; see the notes after the results.", "values": {"electron_mass_mₑ": 1.9, "electron_masses_by_direction_mₑ": {"in the ab plane": 2.0, "along c": 1.8}, "electron_density_of_states_mass_mₑ": 1.8, "effective_density_of_conduction_states_at_300_K_per_cm3": 6.2e+19, "conduction_bottom_at": "zone-boundary point k = (0, 0, 1)", "distance_to_the_next_conduction_band_eV": 0.47, "hole_mass_mₑ": 4.5, "hole_masses_by_direction_mₑ": {"in the ab plane": 3.2, "along c": 24}, "hole_density_of_states_mass_mₑ": 11, "effective_density_of_valence_states_at_300_K_per_cm3": 9.6e+20, "valence_top_at": "zone-boundary point k = (0.5, 0.5, 0)", "distance_to_the_next_valence_band_eV": 0.15}, "structure": {"cell": {"a": 5.162, "c": 7.99}, "sites": [["Na", "2a", 0, 0, 0], ["Zn", "2b", 0, 0, 0.5], ["V", "2c", 0, 0.5, 0.25], ["O", "8g", 0.1579, 0.278, 0.372]], "relaxed_in": "r²SCAN", "starting_structure": "a calculated one from the Alexandria database"}, "ground_state": {"method": "r²SCAN", "program": "dft", "energy_above_hull_meV_per_atom": 20, "magnetic_order": "none"}, "notes_on_the_results": {"notes": ["The remaining notes are on the crystal's structure and ground state.", "Another structure of this formula, one from the Materials Project in space group P6_3, lies 15 meV per atom below the crystal."]}, "run_times": {"this_property": ["r²SCAN single point with band energies, 3 runs (7 atoms, 5×5×5 k-mesh): from 10 s (bands at 47 k-points) to 18 s (bands at 302 k-points) on 4 vCPUs (Intel Xeon), summing to 40 s.", "r²SCAN single point with band energies, 2 runs (7 atoms, 5×5×5 k-mesh, bands at 320 k-points): 6 to 18 s each on 16 vCPUs (Intel Xeon).", "BoltzTraP2, band interpolation and Boltzmann transport (7 atoms, 4 bands, 387 irreducible k-points): 14 s on 4 vCPUs (Intel Xeon).", "Together these used 10 vCPU-minutes."]}}